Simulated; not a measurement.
{"formula": "Sc2NiAs2", "space_group": "P6_3/mmc", "property": "relaxed structure and formation energy", "method": {"name": "r²SCAN", "program": "dft", "known_error": "On compounds other than oxides and halides in our tests, it missed measured formation enthalpies by 0.06 eV per atom and volumes by 1.6% on average. Its competing phases and elements may have used any of our builds. Put on one zero, their energies agreed within 0.13 meV per atom in nine of ten, but about one magnetic run in fifty ended in another state."}, "notes": ["A learned potential took the relaxation's first steps, and DFT finished it. No distortion of lower symmetry was looked for, except any that an order of spins or orbitals brings, so the crystal may be unstable against one.", "The hull is built from a list of measured and predicted phases of these elements, in the same method. Most of those were relaxed by a learned potential and then loosely by DFT, which in a few left the potential's cell as it was.", "In our tests the cohesive energies of 22 transition metals missed by 0.4 eV per atom on average, and a compound carries its elements' errors in proportion.", "The states at the Fermi level are averaged over about 0.1 eV.", "A label such as As1 counts that element's sites, in the structure's order.", "The formation energy is relative to hcp Sc (ferromagnetic in r²SCAN, unlike the real metal; the moments lower that metal by about 40 meV per Sc atom), ferromagnetic fcc Ni and black As (not its usual form).", "Our list of phases has no other structure of this formula, so none was compared."], "values": {"formation_energy_eV_per_atom": -1.258, "energy_above_hull_meV_per_atom": 34, "cohesive_energy_eV_per_atom": 4.95, "band_gap_eV": 0.0, "states_at_fermi_level_per_eV_per_atom": 0.25, "unenhanced_sommerfeld_coefficient_mJ_per_K2_per_mol_of_atoms": 0.58, "density_g_per_cm3": 5.58, "volume_Å3_per_atom": 17.76, "magnetic_order": "none", "dimensions_of_bonding": 3, "is_polar": false, "nearest_neighbours_Å": {"Ni–As": 2.28, "Sc–As": 2.74}, "neighbours": {"Sc": "6 As (3 at 2.74 and 3 at 2.88 Å), 3 Ni at 2.88 Å and 1 Sc at 3.52 Å [ScAs₆ octahedron]", "Ni": "3 As at 2.28 Å and 6 Sc at 2.88 Å [NiAs₃ trigonal plane]", "As1": "6 Sc at 2.74 Å", "As2": "3 Ni at 2.28 Å and 6 Sc at 2.88 Å"}, "shortest_distances_of_other_pairs_Å": {"Ni–Ni": 3.95}, "lowest_mixture_of_other_formulas": [{"formula": "ScNiAs", "space_group": "Pnma", "share_of_atoms": 0.6, "formation_energy_eV_per_atom": -1.09, "structure_is_by_analogy": true}, {"formula": "ScAs", "space_group": "Fm-3m", "share_of_atoms": 0.4, "formation_energy_eV_per_atom": -1.593, "structure_is_from": "the Materials Project"}], "energy_above_that_mixture_meV_per_atom": 34}, "structure": {"cell": {"a": 3.951, "c": 13.141}, "sites": [["Sc", "4f", "1/3", "2/3", 0.6162], ["Ni", "2b", 0, 0, 0.25], ["As", "2a", 0, 0, 0], ["As", "2c", "1/3", "2/3", 0.25]], "relaxed_in": "r²SCAN", "before_relaxation": {"source": "a calculated one from the Alexandria database", "space_group": "P6_3/mmc", "cell": {"a": 3.989, "c": 13.072}, "sites": [["Sc", "4f", "1/3", "2/3", 0.6158], ["Ni", "2b", 0, 0, 0.25], ["As", "2a", 0, 0, 0], ["As", "2c", "1/3", "2/3", 0.25]]}}, "notes_on_the_results": {"notes": ["Through its 6 As, Sc shares a face with 1 Sc, edges with 9 Sc and 3 Ni, and corners with 9 Sc (Sc–As–Sc 133 to 180°) and 3 Ni. Through its 3 As, Ni shares edges with 6 Sc, and corners with 6 Sc and 6 Ni (Ni–As–Ni 120°).", "The relaxed crystal is itself among the listed phases, one from Alexandria.", "No lower state came from starting with parallel spins.", "Its electrons could fill whole bands, but these overlap the next by at least 1.02 eV."]}, "run_times": {"relaxation_and_ground_state": ["The learned potential PET-OMat, first guess at the structure, which DFT may not use (10 atoms): 9 s on 4 vCPUs (AMD EPYC).", "r²SCAN single point, 5 runs (10 atoms): from 4 s (243 k-points, light settings) to 14 s (243 k-points, spin-polarised, light settings) on 4 vCPUs (AMD EPYC), summing to 42 s.", "r²SCAN relaxation (10 atoms, 300 k-points, 5 steps): 9 s on 16 vCPUs (AMD EPYC).", "r²SCAN single point with band energies (10 atoms, 300 k-points, bands at 123 k-points): 9 s on 16 vCPUs (AMD EPYC).", "Together these used 8.2 vCPU-minutes."]}}